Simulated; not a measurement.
{"formula": "Ca2NF", "space_group": "Fd-3m", "property": "point defect", "of": {"defect": "S on N's site"}, "method": {"name": "r²SCAN supercell at one k-point, searched from several starting structures in PBEsol, corrected for its size, and set against HSE06's band edges", "program": "VASP 6.6.1, with our DFT code for the band edges and the permittivity, and pydefect 0.10.1 for the correction", "known_error": "Twenty donors' levels were 0.15 eV from measured ones on average, but the seven deeper than 0.1 eV were 0.4 off and the worst 1.4; formation energies were 0.5 eV off for Schottky and Frenkel pairs, nearly all in halides, and a like calculation of neutral oxygen vacancies was 0.8 eV off."}, "notes": ["Only the nearest neighbours are listed, so longer bonds may be left out.", "The remaining notes are on the crystal's structure and ground state.", "The gap in r²SCAN is typically 20 to 30% too narrow, by our tests."], "caution": "Some of these results are doubtful; see the notes after them.", "structure": {"origin_choice": 2, "cell": {"a": 9.93}, "sites": [["Ca", "32e", 0.2396, 0.2396, 0.2396], ["N", "16c", 0, 0, 0], ["F", "16d", 0.5, 0.5, 0.5]], "relaxed_in": "r²SCAN", "starting_structure": "a calculated one from the Open Quantum Materials Database"}, "values": {"stable_charges": null, "transition_levels": null, "formation_energy_with_fermi_level_at_valence_band_top_eV": null, "formation_energy_with_fermi_level_in_mid_gap_eV": null}, "ground_state": {"method": "r²SCAN", "program": "our DFT code", "energy_above_hull_meV_per_atom": 0, "magnetic_order": "none"}, "notes_on_the_results": {"notes": ["Charges from +1 to −3 were calculated, in a supercell of 64 atoms whose images lie 9.9 Å apart. There, at one mean-value k-point, away from Γ, VASP relaxed 19 defect structures with PBEsol, and then, with r²SCAN, the best at each charge that the defect held. A relaxation stops, often at its first step in the second functional, once it is predicted to gain under 4 meV more in the first or 8 meV in the second, and that gain is counted. One that runs out of steps may have up to 50 meV left. The size correction (after Kumagai and Oba) uses a static permittivity of 17.0.", "The band edges are HSE06's, by our DFT code, 3.0 eV apart. Aligned by the mean electrostatic potential, HSE06's valence-band top lies 0.48 eV below r²SCAN's, and its conduction-band bottom 0.24 eV above r²SCAN's, whose gap is 2.27 eV with the supercell's settings. Unless it is said below, a deep level stays put while those edges move, so its depth changes by that edge's shift.", "The defect's levels aren't settled, since at a charge of −3 the whole cell rearranged. Started from the same rearrangement, the perfect supercell gains nothing that matters in PBEsol, so the rearrangement is the defect's own, and reaches too far for this cell.", "The study goes on without counting those runs of the defect, so none of the numbers below is settled. As the Fermi level rises through the gap, the defect's charge goes from +1 to −1, then −2. (+1/−1) isn't settled: at a charge of 0, the search for a trapped electron found only one that has at most a quarter of its orbital on any one atom, and whose depth this method can't give. Such a carrier can still be a small polaron that one atom shares with its neighbours. By r²SCAN or r²SCAN+rVV10, with the self-interaction taken out, most that we examined had over two thirds of their orbital on seven atoms. Whatever that state's energy, the charges +1 and −1 cross 2.20 eV above the valence-band top and 0.79 eV below the conduction-band bottom, so the donor level is at least that deep. The charge of −1 may not be stable at all, since the state at a charge of 0 may lie lower. (−1/−2) lies 2.62 eV above the valence-band top and 0.38 eV below the conduction-band bottom.", "At a charge of +1, it has 6 Ca at 2.63 Å, where N had 6 Ca at 2.38 Å. At a charge of −1, it has 6 Ca at 2.61 to 2.66 Å, where N had 6 Ca at 2.38 Å, and 2 F atoms have moved 2.1 Å off their sites. At a charge of −2, with one unpaired electron, it has 6 Ca at 2.61 to 2.66 Å, where N had 6 Ca at 2.38 Å, and 2 F atoms have moved 2.2 Å off their sites.", "Formation energy, not settled: 0.95 eV with the Fermi level in mid-gap (−0.55 eV at the valence-band top and 0.48 eV at the conduction-band bottom), under the conditions of growth that favour the defect most, with chemical potentials, counted from the elements at 0 K, of −4.90 eV for S and −2.64 eV for N, in equilibrium with solid CaF₂ from the Materials Project, solid Ca₂N from the Materials Project and solid CaS from the Materials Project. Where the energy is below zero, the defect would form until it had moved the Fermi level.", "At a charge of −2 the defect can capture a hole from the valence-band top, which frees 2.62 eV. Its luminescence isn't settled, since its levels aren't, so these numbers are only for information. The atoms then move, by 1.5 amu^½ Å in mass-weighted distance, and give 0.56 eV to phonons, so the emission peaks at 2.05 eV. Of that relaxation, 0.30 eV is the correction for the cell's size, mostly for the ions' polarisation beyond it. The motion and its forces are only those within the cell. By the forces that set off that motion, the phonons' mean energy is 44 meV, and so the Huang–Rhys factor is 13. That makes the band 0.37 eV wide at half its height in the cold, and 0.45 eV at 300 K. The two states' parabolas cross 1.9 eV up, which is the classical barrier to capture without light. Any error in HSE06's gap passes into these energies.", "At a charge of −1 and −3 at least one starting structure didn't settle, or rearranged the whole cell, and is left out.", "These further numbers aren't settled. A state at a charge of 0 isn't counted, since a carrier might trap itself more deeply. Another state at a charge of −3 isn't counted, since the whole cell rearranged. If they are counted, then by r²SCAN's own states, at +1, 0, −1, −2 and −3, the metastable (+1/0) lies 0.65 eV below the conduction-band bottom, and the uncounted state at a charge of −3 misses being stable by 1.15 eV. A carrier in a wide orbital is counted from its band edge there, and moves with it from r²SCAN to HSE06. The energy of an electron in a wide orbital depends on the cell. At its one k-point, the perfect crystal's lowest empty level lies 0.44 eV above the conduction-band bottom. At a charge of 0 the search for a trapped electron found one that is bound by 0.43 eV, but only 18% of it lies on its leading atom. The distortion that traps the electron costs 1.78 eV, so that its light would peak at 0.79 eV.", "Another form of this crystal is 4 meV per atom lower, so this one may be unstable to a distortion that this supercell can't hold."]}, "run_times": {"this_property": ["Our DFT code, r²SCAN single point (16 atoms, 4×4×4 k-mesh): 9 s on 4 vCPUs (AMD EPYC).", "Our DFT code, HSE06 single point (16 atoms, 4×4×4 k-mesh): 20 s on 16 vCPUs (AMD EPYC).", "Our DFT code, r²SCAN single point with band energies (16 atoms, 4×4×4 k-mesh, bands at 4 k-points): 9 s on 4 vCPUs (AMD EPYC).", "Our DFT code, r²SCAN DFPT Γ-point phonons, permittivity and Born charges with their ground state (16 atoms, 4×4×4 k-mesh, further k-points of its own for the field's response): 19 s on 16 vCPUs (AMD EPYC).", "pydefect, finite-size charge corrections, 26 runs: 2 to 3 s each on 4 vCPUs, summing to 55 s.", "Its runs, timed or not, include those on the perfect crystal, and any on an element, but not those behind its hull of competing phases."]}}